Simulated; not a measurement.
{"formula": "CsO2", "space_group": "C2/m", "property": "relaxed structure and ground state", "method": {"name": "r²SCANh", "program": "dft", "in_general": "The crystal is relaxed with density functional theory in a plane-wave PAW code, using r²SCANh, a hybrid of r²SCAN with a tenth of exact exchange, with spin. DFT starts from a learned potential's guess (PET-MAD or PET-OMat) where that lies near the starting structure, and from the starting structure too where the guess goes far. A few collinear magnetic orders are tried wherever a moment survives, and the relaxation keeps the starting symmetry unless such an order lowers it. All this is at 0 K, for perfectly ordered crystals, without zero-point energy, spin–orbit coupling, a Hubbard U or long-range dispersion forces. Here r²SCAN relaxes each crystal first and searches its magnetic orders. r²SCANh then relaxes it again on a coarser k-mesh, and its energy is corrected to the usual mesh by the change that r²SCAN shows between the two. That leaves an error of about 2 meV per atom in an insulator, and up to 20 in a metal. Where both functionals give a crystal no moments and a gap of over 0.15 eV, and r²SCAN shows that the coarser mesh displaces its structure, that is corrected in the same way."}, "values": {"volume_Å3_per_atom": 23.48, "density_g_per_cm3": 3.89, "formation_energy_eV_per_atom": -0.938, "band_gap_eV": 1.68, "least_direct_gap_eV": 1.94, "magnetic_order": "antiferromagnetic", "net_spin_moment_μB_per_formula_unit": 0.0, "largest_atomic_spin_moment_μB": 0.31}, "structure": {"cell": {"a": 8.634, "b": 4.16, "c": 4.596, "beta": 121.4}, "sites": [["Cs", "2a", 0, 0, 0], ["O", "4i", 0.4104, 0, 0.4124]], "relaxed_in": "r²SCANh", "starting_structure": "a calculated one from the Materials Project", "before_relaxation": {"space_group": "I4/mmm", "cell": {"a": 4.366, "c": 7.254}, "sites": [["Cs", "2a", 0, 0, 0], ["O", "4e", 0, 0, 0.4077]]}}, "notes_on_the_results": {"notes": ["Relaxed CsO₂: space group C2/m, which is within 0.1 Å of space group Immm, 3 atoms in the primitive cell, 23.48 Å³ per atom, 3.89 g/cm³", "The crystal began in space group I4/mmm with 3 atoms in the primitive cell, and lost some of that symmetry.", "Neighbours: Cs has 10 O (2 at 3.02 and 8 at 3.17 Å). O has 1 O at 1.32 Å and 5 Cs (1 at 3.02 and 4 at 3.17 Å).", "Formation energy: −0.938 eV per atom, from bcc Cs (space group Im-3m) and O₂ molecules.", "Magnetism: antiferromagnetic, with no net moment. Spins are parallel out to 3.87 Å, and opposed in all of the O–O pairs at 3.93 Å and in none at 4.16 Å. The moments within atomic spheres, whose radii are about 0.4 of each atom's shortest bond and so grow with it, are O ±0.31 μB. r²SCAN searched the magnetic orders from six collinear starts, and its best with opposed spins was then relaxed in r²SCANh, as were parallel spins. In r²SCANh it lies 149 meV per O below them, give or take 30 on these k-meshes. Only one of the two has a gap, so they may differ in the state of their orbitals and not just in the coupling of their spins. r²SCAN ranked the orders without a gap, which changes the couplings, so an order that wasn't tried in r²SCANh may lie lower. So that difference isn't given as the energy between orders. In r²SCAN itself, the best order with opposed spins lies 9.6 meV per O above parallel spins.", "r²SCAN had relaxed the crystal to 23.13 Å³ per atom.", "Band gap (r²SCANh): 1.68 eV, indirect. The least direct gap is 1.94 eV. That is in the zone of the magnetic cell, which is twice as large as the crystal's primitive cell and folds its bands. On this structure r²SCAN's gap is 0.51 eV, and its least direct gap is 0.77 eV."]}, "run_times": {"this_calculation": ["r²SCAN single point, 11 runs: from 3 s (3 atoms, 245 k-points, light settings) to 48 s (3 atoms, 15×15×15 k-mesh, spin-polarised) on 4 vCPUs (Intel Xeon), summing to 2.2 min.", "r²SCAN single point, 3 runs (spin-polarised): from 15 s (12 atoms, 128 k-points, light settings) to 32 s (6 atoms, 1,728 k-points) on 16 vCPUs (AMD EPYC), summing to 63 s.", "r²SCAN relaxation (3 atoms, 600 k-points, spin-polarised, 5 steps): 45 s on 4 vCPUs (Intel Xeon).", "r²SCAN relaxation, 4 runs (spin-polarised): from 9 s (6 atoms, 288 k-points, 2 steps) to 26 s (6 atoms, 288 k-points, 10 steps) on 16 vCPUs (AMD EPYC), summing to 61 s.", "r²SCANh single point, 3 runs (spin-polarised): from 30 s (6 atoms, 64 k-points) to 11 min (6 atoms, 256 k-points) on 16 vCPUs, summing to 13 min.", "r²SCANh relaxation, 3 runs (spin-polarised): from 3.1 min (6 atoms, 100 k-points, 2 steps) to 16 min (6 atoms, 256 k-points, 7 steps) on 16 vCPUs, summing to 22 min.", "r²SCAN single point with band energies, 3 runs (6 atoms, 720 k-points, spin-polarised): from 11 s (bands at 17 k-points) to 17 s (bands at 35 k-points) on 16 vCPUs (AMD EPYC), summing to 42 s.", "r²SCANh single point with band energies (6 atoms, 64 k-points, bands at 2 k-points, spin-polarised): 40 s on 16 vCPUs (AMD EPYC).", "Together these used 11 vCPU-hours."]}}